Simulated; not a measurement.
{"formula": "Ag2CuPdF6", "space_group": "P2_1/c", "property": "Bader charges", "method": {"name": "r²SCAN+U (U = 3 eV on Cu), with Bader's analysis of the density", "program": "our DFT code", "known_error": "In our tests on over 100 crystals, our DFT code's and VASP's mean charges of an element differed by 0.01 e in the median, and by about 0.3 e at most, in perchlorates, where our DFT code's match a calculation with all the electrons."}, "notes": ["A Bader charge is not an oxidation state: in a salt it's usually smaller, and in an alloy it also counts how the atoms share the space.", "Our own script averages the atoms' charges, and gives any maximum of the density on a bond between two like atoms of a non-metal or metalloid to those atoms.", "The remaining notes are on the crystal's structure and ground state.", "r²SCAN+U can choose the wrong magnetic order, or give one to a crystal that really has none.", "Where Cu is beyond divalent, the gap and the moments can be false: r²SCAN with a U gave both to LaCuO₃, whose films are paramagnetic metals (Wang et al., arXiv:2504.07369, 2025)."], "caution": "The crystal's structure or ground state is in some doubt; see the notes after the results.", "structure": {"cell": {"a": 5.583, "b": 5.593, "c": 10.036, "beta": 122.47}, "sites": [["Ag", "4e", 0.2344, 0.0457, 0.7483], ["Cu", "2a", 0, 0, 0], ["Pd", "2d", 0.5, 0, 0.5], ["F", "4e", 0.1366, 0.2163, 0.4525], ["F", "4e", 0.2276, 0.6905, 0.4481], ["F", "4e", 0.3495, 0.0267, 0.2537]], "relaxed_in": "r²SCAN+U (U = 3 eV on Cu)", "starting_structure": "a calculated one from the Alexandria database"}, "values": {"mean_charges_e": {"Ag": 0.8, "Cu": 1.43, "Pd": 1.31, "F": -0.72}, "mean_basin_volumes_Å3": {"Ag": 18.4, "Cu": 8.7, "Pd": 14.0, "F": 12.1}}, "ground_state": {"method": "r²SCAN+U", "program": "our DFT code", "energy_above_hull_meV_per_atom": 12, "magnetic_order": "antiferromagnetic"}, "notes_on_the_results": {"notes": ["The remaining notes are on the crystal's structure and ground state.", "Started from a learned potential's guess instead, DFT relaxes the crystal into another form, with space group P2_1/c and 13.36 Å³ per atom, which is 7 meV per atom lower, and which the energy above the hull doesn't count.", "The crystal has moments on Pd, which has no U, and in our tests on such compounds the gap in r²SCAN+U was typically a third of HSE06's."]}, "run_times": {"this_property": ["Our DFT code, r²SCAN+U single point with Bader charges (20 atoms, 150 k-points, spin-polarised): 96 s on 16 vCPUs (AMD EPYC)."]}}